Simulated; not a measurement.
{"formula": "NpMoO4", "space_group": "Cmmm", "property": "orbital make-up of the electronic states", "method": {"name": "r²SCAN+U (U = 1 eV on Np and 2.7 eV on Mo), with Löwdin's projections of the states", "program": "dft", "known_error": "We haven't tested it with a U on an f shell, and without a U another choice of orbitals often changes a share by 10 to 60% of itself, and typically moves a centre by 0.1 eV, or by 0.3 for an early metal's d and 0.7 for a metal's p."}, "notes": ["The DFT code projects the states on free atoms' orbitals, made orthogonal by Löwdin's method, and our own script averages over energy, so counts and shares are approximate.", "A shell's centre is the mean energy of the middle 80% of its filled states, over all its element's atoms, and its marks are the means around their 10% and 90% points. Its count includes its share of the bonds, so a formally empty shell has one too.", "What a shell has below the lowest energy that is counted, as in the 2s bands of N, O and F, is left out, so its count can be short.", "Energies are from the valence-band top, and states are counted down to −12 eV. A shell may have gaps between its marks, so its centre is a mean and needn't be a level. Weight in a distant band can pull a mark far out, and the centre too.", "The U lowers the filled states of the shell that it acts on and raises the empty ones, so these figures depend on its size.", "In reality the 5f states of Np are much changed by spin–orbit coupling and by correlation, which are left out, so their figures are only a rough guide.", "The shares of the highest filled and the lowest empty state are means over any states that are degenerate with them. Those within 0.3 eV can differ, since a flatter band nearby can outweigh that state.", "The rest of the states lies in shells that aren't named, such as most elements' outer s, or in no orbital, as between the atoms. Most metals' empty p shells aren't projected on, so their neighbours' counts and shares take in part of that weight.", "The d shell of Np is wide enough to take in part of the neighbours' states, so its weight in the filled states can be too high.", "The remaining notes are on the crystal's structure and ground state.", "The ground state's moments on neptunium are the spins alone, without the orbital moments that spin–orbit coupling brings. The real moments on neptunium, and their order, may be quite different, or they may vanish.", "The gap in r²SCAN+U may be too narrow, but a U on Mo or W can also open a gap in a crystal that is really a metal.", "r²SCAN+U can choose the wrong magnetic order, or give one to a crystal that really has none."], "caution": "The crystal's structure or ground state is in some doubt; see the notes after the results.", "values": {"filled_shells": {"Np 6d": {"electrons_per_atom": 1.5, "centre_eV": -5.05, "lower_mark_eV": -6.3, "upper_mark_eV": -2.7}, "Np 5f": {"electrons_per_atom": 3.6, "centre_eV": -2.22, "lower_mark_eV": -4.6, "upper_mark_eV": -0.7}, "Mo 4d": {"electrons_per_atom": 4.0, "centre_eV": -3.29, "lower_mark_eV": -6.1, "upper_mark_eV": -0.6}, "O 2p": {"electrons_per_atom": 4.7, "centre_eV": -4.18, "lower_mark_eV": -5.9, "upper_mark_eV": -2.4}}, "shares_within_0.3_eV_of_the_valence_band_top_percent": {"Mo 4d": 44, "O 2p": 37, "Np 5f": 15, "Np 6d": 2, "the rest": 3}, "shares_within_0.3_eV_of_the_conduction_band_bottom_percent": {"Np 5f": 82, "O 2p": 9, "Mo 4d": 3, "Np 6d": 2, "the rest": 3}, "shares_of_the_highest_filled_state_percent": {"O 2p": 50, "Mo 4d": 49, "the rest": 1}, "shares_of_the_lowest_empty_state_percent": {"Np 5f": 86, "Mo 4d": 6, "O 2p": 3, "the rest": 5}, "other_spins_edge_below_the_valence_band_top_eV": 2.01, "other_spins_edge_above_the_conduction_band_bottom_eV": 1.06, "top_and_bottom_have_opposite_spins": false}, "structure": {"cell": {"a": 6.765, "b": 6.865, "c": 3.446}, "sites": [["Np", "2a", 0, 0, 0], ["Mo", "2c", 0.5, 0, 0.5], ["O", "4g", 0.3097, 0, 0], ["O", "4j", 0, 0.1959, 0.5]], "relaxed_in": "r²SCAN+U (U = 1 eV on Np and 2.7 eV on Mo)", "starting_structure": "a calculated one from the Alexandria database"}, "ground_state": {"method": "r²SCAN+U", "program": "dft", "energy_above_hull_meV_per_atom": 171, "magnetic_order": "ferromagnetic"}, "notes_on_the_results": {"notes": ["The remaining notes are on the crystal's structure and ground state.", "An order of the f orbitals shifts atoms by up to 0.09 Å, which is averaged out in the structure that is given.", "The electrons with a U may settle in several states, and this is the lowest that a search found in this cell.", "A U works against bonds between atoms of Mo or W, and favours moments in their place. In this crystal, atoms of Mo or W have moments, and their polyhedra share edges or faces. Not all such neighbours really bond. But if these do, their moments, their couplings and the gap may be false, and a form with shorter bonds may be more stable. An oxide may also seem much more stable than it is: of 36 with such moments, the U lowered the energy above the hull in 28, and by over 100 meV per atom in 11."]}, "run_times": {"this_property": ["r²SCAN+U single point with density of states (6 atoms, 324 k-points, 2,304-point k-mesh for the density of states, spin-polarised): 42 s on 16 vCPUs (Intel Xeon)."]}}